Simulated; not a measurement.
{"formula": "ZrPtAl", "space_group": "Pnma", "property": "optical response and colour of a metal", "method": {"name": "r²SCAN", "program": "dft", "known_error": "In our tests on 21 metals, its reflectance near 633 nm missed the measured one by 4 percentage points in the median, but by 19 to 28 in copper, TiN and AuAl₂, and in an earlier test by 38 in VN."}, "notes": ["The spectrum is that of independent particles, without local fields or spin–orbit coupling. The free electrons' damping isn't calculated, but taken as 0.1 eV. The transitions between bands are smeared by 0.1 eV, and their lifetimes, which would smooth peaks and dips, are left out.", "A reflectance is a flat surface's at normal incidence, and the colour is that of its mirror reflection in daylight. They and ε are means over polarisations. The film is free-standing and has that mean ε, and the sunlight is AM1.5G. The sphere is far smaller than the wavelength, and a value for a range is a mean over photon energy.", "The lowest plasmon is taken as the first energy at which ε₁ rises through zero with an ε₂ under 2, or under 5 if that zero is sharp. The strongest peak of energy loss can lie far higher. Over 8 eV ε₁ often grazes zero, so the plasmon can be many eV wide, and another zero could have counted. Its energy hasn't been tested against measurement."], "structure": {"cell": {"a": 6.725, "b": 4.189, "c": 7.549}, "sites": [["Zr", "4c", 0.0137, 0.25, 0.1861], ["Pt", "4c", 0.2647, 0.25, 0.8984], ["Al", "4c", 0.1506, 0.25, 0.5723]], "relaxed_in": "r²SCAN", "starting_structure": "a calculated one from the Alexandria database"}, "values": {"unscreened_plasma_energy_of_free_electrons_eV": 3.56, "least_unscreened_plasma_energy_over_polarisations_eV": 2.75, "polarisation_of_plasmon_and_onset": "along b", "lowest_plasmon_eV": 16.54, "interband_onset_eV": null, "reflectance_percent": {"450 nm": 45, "550 nm": 49, "633 nm": 52, "650 nm": 53}, "permittivity_at_633_nm": {"ε1": -0.33, "ε2": 17}, "interband_ε2": {"0.5 eV": 53, "0.75 eV": 45, "1 eV": 37, "1.25 eV": 35, "1.5 eV": 25, "2 eV": 17, "3 eV": 12, "5 eV": 10}, "plasmonic_quality_−ε1/ε2_at_633_nm": 0.02, "colour_CIELAB": {"L*": 75, "a*": 1, "b*": 5, "C*": 5}, "sunlight_absorbed_by_an_opaque_piece_percent": 43, "daylight_through_a_10_nm_film_percent": 29, "width_of_hyperbolic_range_eV": 0.0, "absorption_of_a_small_sphere_in_water_um2_per_um3": {"400 to 700 nm": 18, "700 to 1350 nm": 5.0}, "mean_interband_ε2_from_800_to_2500_nm": 38}, "ground_state": {"method": "r²SCAN", "program": "dft", "energy_above_hull_meV_per_atom": 9, "magnetic_order": "none"}, "notes_on_the_results": {"notes": ["The free electrons' plasma energy is 3.56 eV (3.0 along a, 4.6 along b and 2.8 along c). The plasmon is given for light polarised along b, where the crystal conducts best. That polarisation's ε₁ first rises through zero at 2.03 eV, but with an ε₂ of 9.8 that is too damped to count as a plasmon. The lowest zero that is sharp, or has little loss, is the plasmon at 16.54 eV.", "Up to 8 eV, the mean ε₂ of the transitions between bands has a local peak of 11 at 4.8 eV. For light polarised along b, the ε₂ of the transitions between bands is already over 1 at 0.3 eV, the lowest energy that is looked at, so no onset is given. A clear window, in which it stays under 1 just above the plasmon, is looked for only where the plasmon lies under 5 eV.", "At 633 nm, by axis, ε is −4.3 + 14i along a, −1.1 + 9.8i along b and 4.4 + 27i along c. Depending on the polarisation, it reflects 55% along a, 44% along b and 56% along c, a contrast of 12 points.", "Between 0.5 and 5 eV, a small sphere of it in water absorbs with its most prominent peak at 3.98 eV, where its cross-section for each volume is 40 μm² per μm³ and ε is −0.73 + 8.3i for the polarisation that absorbs most. The sphere's plasmon needs ε₁ near −3.5 and a small ε₂.", "From 0.62 eV to 4.04 eV, ε₁ is negative for one polarisation and positive for another, and that is the widest of several such stretches. But to count as hyperbolic it has to be larger in size than ε₂ in both, and no such range is 0.05 eV wide. Within that stretch it comes nearest at 1.00 eV, where ε is 2.5 + 48i along a, −18 + 34i along b and 14 + 32i along c.", "The remaining notes are on the crystal's structure and ground state.", "The crystal lies 9 meV per atom above another structure of this formula, one from the Materials Project in space group P-62c."]}, "run_times": {"this_property": ["r²SCAN single point with independent-particle optics (12 atoms, 280 k-points, 140-point k-mesh for the optics, 171 bands, k·p interpolation between the k-points): 2.8 min on 4 vCPUs (Intel Xeon)."]}}